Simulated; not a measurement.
{"formula": "LaRh2", "space_group": "Fd-3m", "property": "relaxed structure and ground state", "method": {"name": "PBEsol", "program": "VASP 6.6.1", "in_general": "The crystal is relaxed with density functional theory in VASP, a plane-wave PAW code, using PBEsol, a GGA functional, with spin. DFT starts from a learned potential's guess (PET-MAD or PET-OMat) where that lies near the starting structure, and from the starting structure too where the guess goes far. A few collinear magnetic orders are tried wherever a moment survives, and the relaxation keeps the starting symmetry unless such an order lowers it. All this is at 0 K, for perfectly ordered crystals, without zero-point energy, spin–orbit coupling, a Hubbard U or long-range dispersion forces. VASP gives the energies, forces and stresses, and our own optimiser moves the atoms and the cell, with the stress corrected for the finite cutoff."}, "structure": {"origin_choice": 2, "cell": {"a": 7.578}, "sites": [["La", "8a", 0.125, 0.125, 0.125], ["Rh", "16d", 0.5, 0.5, 0.5]], "relaxed_in": "PBEsol", "starting_structure": "a measured one from the Crystallography Open Database", "before_relaxation": {"space_group": "Fd-3m", "origin_choice": 2, "cell": {"a": 7.628}, "sites": [["La", "8a", 0.125, 0.125, 0.125], ["Rh", "16d", 0.5, 0.5, 0.5]]}}, "values": {"volume_Å3_per_atom": 18.13, "density_g_per_cm3": 10.52, "formation_energy_eV_per_atom": -0.669, "band_gap_eV": 0.0, "magnetic_order": "none"}, "measured": ["Measured at an unlisted temperature: a = 7.628 Å (Transactions of the Metallurgical Society of AIME 245, 1561, 1969; COD 1539384). The relaxed volume is 1.9% smaller."], "notes_on_the_results": {"notes": ["Relaxed LaRh₂: space group Fd-3m, 6 atoms in the primitive cell, 18.13 Å³ per atom, 10.52 g/cm³", "Neighbours: La has 12 Rh at 3.14 Å and 4 La at 3.28 Å. Rh has 6 Rh at 2.68 Å and 6 La at 3.14 Å [icosahedron].", "Formation energy: −0.669 eV per atom, from double hcp La (space group P6_3/mmc) and fcc Rh (space group Fm-3m).", "Magnetism: no moments. No lower state came from starting with parallel spins.", "Band gap (PBEsol): none, so it is a metal. The density of states at the Fermi level, averaged over about 0.1 eV, is 0.44 per eV per atom."]}, "run_times": {"this_calculation": ["The learned potential PET-MAD, first guess at the structure, which DFT may not use (6 atoms): 12 s on 4 vCPUs (AMD EPYC).", "VASP, PBEsol single point, 4 runs (6 atoms): from 29 s (4×4×4 k-mesh, spin-polarised, light settings) to 43 s (432 k-points) on 16 vCPUs (AMD EPYC), summing to 2.3 min.", "The learned potential PET-OMat, finite-difference Hessian to precondition DFT's relaxation (6 atoms): 10 s on 4 vCPUs (AMD EPYC).", "VASP, PBEsol relaxation (6 atoms, 6×6×6 k-mesh, 4 steps): 99 s on 16 vCPUs (AMD EPYC).", "VASP, PBEsol single point with band energies (6 atoms, 432 k-points, bands at 45 k-points): 64 s on 16 vCPUs (AMD EPYC).", "Together these used 82 vCPU-minutes."]}}